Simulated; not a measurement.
{"formula": "Cd2V2O7", "space_group": "C2/m", "property": "Seebeck coefficient against doping and temperature", "of": {"carriers": "holes"}, "method": {"name": "Boltzmann equation at a constant relaxation time, on HSE06's bands with spin–orbit coupling, as our own script fitted them to its levels and r²SCAN's", "program": "The DFT code and BoltzTraP2 26.3.1", "known_error": "In our only tests with gaps over 1 eV in r²SCAN, on three oxides and TiCoSb, whose gaps reach 2.2 eV, it fell short of all 14 measured coefficients, typically by a third."}, "notes": ["BoltzTraP2 interpolated the bands from 293 k-points that symmetry leaves distinct, and misses further points near the edges by about 2 meV.", "Each mass is that of one parabolic band with as many holes and the same conductivity or Seebeck coefficient.", "The values without an axis are for grains of all orientations side by side. In so low a symmetry the axes are the conductivity's principal ones, which are found anew at each doping and temperature.", "While one sign of carrier conducts, the coefficient depends on how the relaxation time changes with energy, and not on its length. The second set of values has scattering in proportion to the density of states, which in doped crystals missed measurements by more, nearly always falling short, and sometimes had the wrong sign.", "Doping only moves the Fermi level in the static crystal's bands, which is crude at 10²¹ per cm³. Phonon drag and polarons are left out, and whether the crystal can be so doped or so heated isn't calculated.", "The remaining notes are on the crystal's structure and ground state.", "In our tests on thirteen oxides of pentavalent V, the gap in r²SCAN was from 13% narrower than the measured one to 30% wider, and more often wider."], "caution": "Some of these results are doubtful; see the notes after them.", "structure": {"cell": {"a": 7.049, "b": 9.028, "c": 4.991, "beta": 103.09}, "sites": [["Cd", "4g", 0, 0.3059, 0], ["V", "4i", 0.2267, 0, 0.4083], ["O", "2c", 0, 0, 0.5], ["O", "4i", 0.3949, 0, 0.7113], ["O", "8j", 0.2376, 0.1552, 0.2203]], "relaxed_in": "r²SCAN", "starting_structure": "a calculated one from the Materials Project"}, "values": {"net_doping_per_cm3": [1e+18, 1e+19, 1e+20, 1e+21], "seebeck_coefficient_microvolt_per_K": {"300 K": [634, 437, 245, 101], "600 K": [744, 546, 350, 172], "900 K": [802, 604, 406, 216]}, "seebeck_coefficient_with_scattering_by_density_of_states_microvolt_per_K": {"300 K": [580, 383, 193, 31], "600 K": [667, 468, 272, 87], "900 K": [724, 526, 328, 137]}, "seebeck_coefficient_by_axis_microvolt_per_K": {"best conducting": {"300 K": [627, 429, 237, 85], "600 K": [724, 526, 330, 150], "900 K": [780, 581, 384, 194]}, "second": {"300 K": [637, 439, 249, 116], "600 K": [760, 561, 366, 188], "900 K": [816, 618, 421, 229]}, "third": {"300 K": [676, 479, 286, 140], "600 K": [797, 599, 402, 215], "900 K": [846, 648, 450, 254]}}, "conductivity_over_relaxation_time_1e18_per_ohm_m_s": {"300 K": [0.014, 0.14, 1.4, 13], "600 K": [0.011, 0.11, 1.1, 10], "900 K": [0.0085, 0.085, 0.84, 7.6]}, "conductivity_over_relaxation_time_by_axis_1e18_per_ohm_m_s": {"best conducting": {"300 K": [0.028, 0.28, 2.8, 23], "600 K": [0.021, 0.21, 2.0, 17], "900 K": [0.014, 0.14, 1.4, 12]}, "second": {"300 K": [0.0088, 0.088, 0.87, 8.7], "600 K": [0.0079, 0.079, 0.78, 7.4], "900 K": [0.0063, 0.063, 0.63, 5.9]}, "third": {"300 K": [0.0043, 0.044, 0.46, 6.1], "600 K": [0.0054, 0.054, 0.55, 5.7], "900 K": [0.0051, 0.051, 0.51, 5.0]}}, "fermi_level_below_the_valence_band_top_eV": {"300 K": [-0.13, -0.07, 0.0, 0.11], "600 K": [-0.32, -0.2, -0.08, 0.07], "900 K": [-0.54, -0.36, -0.18, 0.01]}, "conductivity_mass_in_electron_masses": {"300 K": [2.1, 2.1, 2.1, 2.2], "600 K": [2.5, 2.5, 2.5, 2.8], "900 K": [3.3, 3.3, 3.4, 3.7]}, "seebeck_mass_in_electron_masses": {"300 K": [3.0, 3.0, 3.0, 3.6], "600 K": [3.5, 3.5, 3.5, 3.7], "900 K": [3.6, 3.6, 3.6, 3.7]}, "highest_power_factor_over_relaxation_time_1e10_W_per_m_K2_s": {"300 K": 13, "600 K": 30, "900 K": 36}, "doping_at_that_power_factor_per_cm3": {"300 K": 1e+21, "600 K": 1e+21, "900 K": 1e+21}, "seebeck_coefficient_at_that_power_factor_microvolt_per_K": {"300 K": 101, "600 K": 172, "900 K": 216}, "gap_of_these_bands_eV": 3.95}, "ground_state": {"method": "r²SCAN", "program": "dft", "energy_above_hull_meV_per_atom": 0, "magnetic_order": "none"}, "notes_on_the_results": {"notes": ["The bands are r²SCAN's, corrected by a fit to HSE06's own levels at 45 k-points. Near the edges the fit misses a point that is left out of it by about 5 meV, on average.", "The bands have a gap of 3.95 eV, against a gap of 2.86 eV in r²SCAN with spin–orbit coupling.", "Within 0.3 eV of their top, the valence bands have maxima at the zone-boundary point k = (0, 0, 0.5) (one valley), at the zone-boundary point k = (0, 1, 0) (one valley, 0.16 eV lower), at a point near k = (0, 0.25, 0) (2 valleys, 0.17 eV lower), at a point near k = (0.25, 0.58, 0.26) (4 valleys, 0.24 eV lower) and further off at other points. Here k is in the reciprocal axes of the conventional cell. Valleys with a barrier of under 15 meV between them count as one.", "The highest power factor is sought among the dopings of 10¹⁷ to 10²¹ per cm³ that give the coefficient the carriers' own sign, and leave the Fermi level within 0.5 eV of the gap. At 300, 600 and 900 K it is still rising at one of those limits."]}, "run_times": {"this_property": ["r²SCAN+SOC single point with band energies, 5 runs (11 atoms, 60 k-points): from 9 s (bands at 11 k-points) to 19 s (bands at 118 k-points) on 16 vCPUs (AMD EPYC), summing to 71 s.", "Gaussian-process model of a hybrid's correction to the bands, 3 runs: 2 s each on 4 vCPUs (AMD EPYC), summing to 6 s.", "HSE06+SOC single point with band energies, 2 runs (11 atoms, 24 k-points, light settings): 46 s (bands at 15 k-points) and 63 s (bands at 19 k-points) on 16 vCPUs (AMD EPYC).", "BoltzTraP2, band interpolation and Boltzmann transport (11 atoms, 9 bands, 293 irreducible k-points): 5 s on 4 vCPUs (AMD EPYC).", "BoltzTraP2, band interpolation and search for valleys (11 atoms, 9 bands, 293 irreducible k-points): 2 s on 4 vCPUs (AMD EPYC).", "Together these used 49 vCPU-minutes."]}}